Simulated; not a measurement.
{"formula": "Fr2VOF4·H2O", "space_group": "C2/c", "property": "a calculation that gave no result", "of": {"calculation": "magnetocrystalline anisotropy", "settings": {"functional": "r2SCAN", "self-consistent": false}}, "method": {"name": "magnetocrystalline anisotropy, for the crystal as relaxed in r²SCAN+U (U = 1 eV on V)", "program": "dft"}, "notes": ["The remaining notes are on the crystal's structure and ground state.", "Nearly all the compounds of Fr from which the hull is built are copies of like elements' compounds, so a missing competing phase is likelier than usual.", "In our tests on five chlorides and bromides, the gap in r²SCAN with a U was up to 1.5 eV too narrow. We have tested no fluoride, whose gap may be several eV too narrow.", "r²SCAN+U can choose the wrong magnetic order, or give one to a crystal that really has none.", "A U can give moments to a compound with one d electron that really has none, as it does the metal SrVO₃, and VO₂, whose ions really pair."], "caution": "The crystal's structure or ground state is in some doubt; see the notes after the results.", "structure": {"cell": {"a": 6.591, "b": 15.721, "c": 7.071, "beta": 92.72}, "sites": [["Fr", "4e", 0, 0.0532, 0.25], ["Fr", "4e", 0, 0.7531, 0.25], ["V", "4e", 0, 0.3715, 0.25], ["O", "4e", 0, 0.2682, 0.25], ["O", "4e", 0, 0.5156, 0.25], ["H", "8f", 0.0427, 0.449, 0.8585], ["F", "8f", 0.1662, 0.39, 0.0334], ["F", "8f", 0.2346, 0.3927, 0.4134]], "relaxed_in": "r²SCAN+U (U = 1 eV on V)", "starting_structure": "a guess, made by putting other elements into another crystal's structure, with its cell estimated from like compounds, by learned potentials and a fit to DFT's volumes"}, "ground_state": {"method": "r²SCAN+U", "program": "dft", "energy_above_hull_meV_per_atom": 0, "magnetic_order": "ferromagnetic", "kind_of_order_is_decided_in_this_method": false}, "notes_on_the_results": {"notes": ["The anisotropy is not settled, since second variation couldn't be solved, and self-consistent runs alone aren't made for an order of so low a symmetry. The finest k-mesh has 36 points, with a smearing of 0.05 eV.", "The remaining notes are on the crystal's structure and ground state.", "The magnetic order is undecided, since the lowest states are too close to rank with confidence.", "The gap depends on the order: in r²SCAN+U and on the same k-points, another state, with opposed spins and no net moment, has a gap that is 0.07 eV wider."]}, "run_times": {"this_calculation": ["r²SCAN single point with force-theorem magnetic anisotropy, stopped by an error (22 atoms, 36 k-points, spin-polarised): 26 s on 16 vCPUs (AMD EPYC).", "r²SCAN single point (22 atoms, 36 k-points, spin-polarised): 24 s on 16 vCPUs (Intel Xeon).", "pymatgen, Ewald sums of magnetic dipoles: 1 s on 4 vCPUs (AMD EPYC).", "Together these used 13 vCPU-minutes."]}}